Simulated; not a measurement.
{"subject": "A step of wet etching: the Ge–O bond of Ge(OH)F₂–OGe(OH)₃, attacked in water by H₃PO₄, with 3 further water molecules", "context": "The cluster is a free molecule that stands for one site of GeO₂, with no lattice to hold it. The etchant is met in hot phosphoric acid. Clusters and etchants are crossed systematically, so this needn't be a workable etch, and one step's rate isn't a film's etch rate.", "cluster_smiles": "[OH][Ge]([OH])([OH])[O:2][Ge:1]([OH])([F])[F]", "etchant_smiles": "[OH:3]P(O)(O)=O", "numbered_atoms": "1 is the centre, 2 leaves it, and 3 or an atom like it attacks. Protons on N, O, S and halogens are free to move, so the names are of the starting forms.", "total_charge": 0, "method": {"search": "A learned potential (OrbMol-v2), with a correction for the solvent that we fitted to DFT, searched at random for the complexes, intermediates and saddles, with protons passing directly or by way of the other molecules. It kept only paths on which the named etchant breaks the named bond, though a water may bind the centre too, and which leave the cluster's other bonds whole. So an attack by another of the molecules, on another bond or on a capping group may be faster. Most of that search ran on a quicker network that we taught to copy the potential, which then refined the lowest. All structures are closed shells, so no path by way of radicals, or of the solid's own electrons and holes, was searched.", "structures_and_vibrations": "B3LYP-D4 in PySCF, in a C-PCM continuum of water with SMD's radii (but at least 2 Å for metals), then converged the lowest candidates, followed each saddle downhill to both its ends by relaxations in short steps, and gave the vibrations, by differences of its forces. Its basis is def2-SVP on H to F, and def2-TZVP on heavier atoms without the main groups' f functions, with diffuse functions on N, chalcogens and halogens. Every structure, vibration and energy here is from DFT or beyond. ", "energies": "Final energies are single points by PySCF, in the def2-TZVPD basis with density fitting, in SMD's continuum of water at 25 °C, with SMD18's radii for Br and I and at least 2 Å for each metal. Elements past Kr have def2's scalar-relativistic core potentials, and there is no other relativity, no spin–orbit coupling and no counterpoise correction. The second continuum is C-PCM, with 1.2 times the van der Waals radii (1.32 Å for H, and at least 2.4 Å for metals) and no surface tensions. The values in a vacuum are on the same structures. There most ions with two or more negative charges don't bind their last electrons, which only the basis holds in. CCSD(T) is a composite estimate of its basis limit in a vacuum, with ωB97M-V's solvation energy added: Hartree–Fock in quadruple zeta, MP2's correlation extrapolated from triple and quadruple zeta (both by PySCF), and Psi4's DLPNO-CCSD(T) less its local MP2 in triple zeta, with its normal cut-offs, but for a tight one on pairs and looser ones on triples. The bases are jun-cc-pV(n+d)Z for H, B to F and Al to Cl, cc-pwCVnZ for the d block, and aug-cc-pwCVnZ less its highest diffuse shell for the heavier p block, with core potentials from Cu on. The d block's outer cores and the heavier p block's d shells are correlated, and other cores are frozen. On 14 small reactions of ours, the local approximation was 0.014 eV (0.6% of their mean size) from canonical CCSD(T) on average, and at most 0.04 eV (3%), and bound every complex a little too weakly.", "charges_and_bond_orders": "Charges, Wiberg's bond orders (both in intrinsic atomic orbitals) and frontier levels are ωB97M-V's in SMD. Atoms are numbered by their lines in that point's own structure, and angles are in degrees.", "free_energies": "A free energy adds to each method's energy the zero-point and thermal terms of a rigid rotor and harmonic oscillator, with Grimme's free-rotor entropy for soft modes, at 1 mol/L. Each state is the lowest arrangement that was found for it, with no symmetry number or entropy of conformers, so values are for one bond. Changes of conformer and of hydrogen bonds, the moves of protons away from an intermediate's centre or within the reactants' and products' complexes, and a metal's uptake of water are all taken to be fast.", "barriers_and_rates": "The barrier is the largest rise in free energy along the path, from the separate reactants, their complex, or any intermediate that is reached before that rise's top. B3LYP-D4, with estimated thermal terms, judges which minima off the path are so reached. But where such a minimum seemed deep enough to raise the barrier, and its way in lay within about 30 kJ/mol of that top, ωB97M-V at 25 °C settles it for all methods. Every method's barrier is along the path that is lowest by ωB97M-V, which needn't be its own lowest. Rates are Eyring's, with no tunnelling or recrossing. The continuum is that of pure water at 25 °C at every temperature, which is a rough stand-in for a hot or concentrated bath, and its own entropy is counted in the energy. Bringing molecules together costs a gas's entropy here, so a barrier from the separate reactants probably grows too fast with temperature, by roughly 15 kJ/mol in 100 K, and these rates give no reliable activation energy."}, "known_errors": "These calculations missed their check against measurements, in every method. On 31 measured rates of molecules in water, ωB97M-V's barriers are 13 kJ/mol (17%) off on average, which is over a hundredfold in rate. It orders 49 of 53 clearly different pairs of molecules' rates rightly, but its differences are about as far off as the measured ones are large. Against 19 etch rates of Si, Ge and their compounds, each taken as one site's barrier, it's 27 kJ/mol (30%) off, and orders only 16 of 21 clear pairs rightly, so it doesn't predict selectivities. Its 22 activation energies are 30 kJ/mol (51%) too low on average. No molecule tested an oxidation, fluoride's attack on Si, or any bond of Si or Ge but Si–O, and nothing tested HfO₂, ZrO₂, a low-k film or any III–V compound but AlN. In our own tests, three new searches in place of the one, with an earlier and less thorough way of following them up, moved 102 barriers by 4 kJ/mol (6%) on average, 13 of them by over 10, and by at most 26. Converging and vibrating the structures again in a triple-zeta basis on every atom moved 21 smaller cases' barriers by 1.2 kJ/mol (1.4%) on average, and by at most 4. The forces leave out the grid's response. Adding it, on a finer grid, moved 34 structures' free energies by 0.3 kJ/mol on average (0.4% of a typical barrier), and by at most 3.", "separate_reactants": {"about": "The zero of every level is the cluster alone at 1 mol/L, and the etchant together with its waters at 1 mol/L, each in the continuum.", "cluster": {"centre": "Ge6", "centre's_charge": 1.93, "centre's_neighbours": [{"atoms": "Ge6–O5", "group": "O(Ge), which leaves", "length_ang": 1.744, "bond_order": 0.81, "charge": -0.93, "hydrogen_bonds_accepted": 0}, {"atoms": "Ge6–O7", "group": "OH", "length_ang": 1.748, "bond_order": 0.84, "charge": -0.85, "hydrogen_bonds_accepted": 0, "angle_from_the_leaving_atom": 116}, {"atoms": "Ge6–F8", "group": "F", "length_ang": 1.743, "bond_order": 0.66, "charge": -0.56, "hydrogen_bonds_accepted": 0, "angle_from_the_leaving_atom": 109}, {"atoms": "Ge6–F9", "group": "F", "length_ang": 1.743, "bond_order": 0.66, "charge": -0.56, "hydrogen_bonds_accepted": 0, "angle_from_the_leaving_atom": 109}], "highest_filled_eV": -11.834, "lowest_empty_eV": 0.114}, "etchant_with_its_waters": {"molecules": "H₃PO₄ + 3 H₂O", "highest_filled_eV": -11.023, "imaginary_modes_counted_as_real_per_cm": ["14i"]}}, "mechanism": "associative: the centre takes a new group, and the bond breaks afterwards", "lowest_path_found": [{"point": "the reactants' complex", "molecules": "Ge₂H₄O₅F₂ + H₃PO₄ + 3 H₂O", "free_energy_at_25_C_kJ_per_mol": {"ωB97M-V": 7.7, "PBE0-D3(BJ)": -2.9, "r²SCAN-D4": -5.1, "LC-ωPBE-D3(BJ)": 6.7, "ωB97M-V in C-PCM": 10.5}, "energy_without_thermal_terms_by_ωB97M-V_kJ_per_mol": -67.9, "centre": "Ge6", "centre's_charge": 1.92, "centre's_neighbours": [{"atoms": "Ge6–O5", "group": "O(Ge), which leaves", "length_ang": 1.74, "bond_order": 0.82, "charge": -0.92, "hydrogen_bonds_accepted": 0}, {"atoms": "Ge6–O7", "group": "OH", "length_ang": 1.738, "bond_order": 0.85, "charge": -0.84, "hydrogen_bonds_accepted": 1, "angle_from_the_leaving_atom": 119}, {"atoms": "Ge6–F8", "group": "F", "length_ang": 1.741, "bond_order": 0.66, "charge": -0.55, "hydrogen_bonds_accepted": 0, "angle_from_the_leaving_atom": 107}, {"atoms": "Ge6–F9", "group": "F", "length_ang": 1.756, "bond_order": 0.62, "charge": -0.55, "hydrogen_bonds_accepted": 1, "angle_from_the_leaving_atom": 109}]}, {"point": "saddle 1", "what": "Between the two ends of its descents, Ge6–O14 forms.", "unstable_mode_per_cm": "57i", "that_mode_mostly_changes": ["Ge6–O14"], "free_energy_at_25_C_kJ_per_mol": {"ωB97M-V": 13.3, "PBE0-D3(BJ)": 8.5, "r²SCAN-D4": 3.5, "LC-ωPBE-D3(BJ)": 13.5, "ωB97M-V in C-PCM": 7.9}, "energy_without_thermal_terms_by_ωB97M-V_kJ_per_mol": -62.8, "centre": "Ge6", "centre's_charge": 1.9, "centre's_neighbours": [{"atoms": "Ge6–O5", "group": "O(Ge), which leaves", "length_ang": 1.74, "bond_order": 0.81, "charge": -0.92, "hydrogen_bonds_accepted": 0}, {"atoms": "Ge6–O7", "group": "OH", "length_ang": 1.75, "bond_order": 0.83, "charge": -0.84, "hydrogen_bonds_accepted": 1, "angle_from_the_leaving_atom": 120}, {"atoms": "Ge6–F8", "group": "F", "length_ang": 1.747, "bond_order": 0.65, "charge": -0.56, "hydrogen_bonds_accepted": 0, "angle_from_the_leaving_atom": 105}, {"atoms": "Ge6–F9", "group": "F", "length_ang": 1.748, "bond_order": 0.64, "charge": -0.56, "hydrogen_bonds_accepted": 0, "angle_from_the_leaving_atom": 111}, {"atoms": "Ge6–O14", "group": "O(P)", "length_ang": 2.905, "bond_order": 0.05, "charge": -1.01, "hydrogen_bonds_accepted": 2, "angle_from_the_leaving_atom": 79}]}, {"point": "intermediate 1", "what": "an adduct", "molecules": "Ge₂H₆PO₉F₂⁻ + H₃O⁺ + 2 H₂O", "free_energy_at_25_C_kJ_per_mol": {"ωB97M-V": -13.0, "PBE0-D3(BJ)": -12.9, "r²SCAN-D4": -23.4, "LC-ωPBE-D3(BJ)": -11.0, "ωB97M-V in C-PCM": -13.2}, "energy_without_thermal_terms_by_ωB97M-V_kJ_per_mol": -100.2, "centre": "Ge6", "centre's_charge": 1.83, "centre's_neighbours": [{"atoms": "Ge6–O5", "group": "O(Ge), which leaves", "length_ang": 1.783, "bond_order": 0.72, "charge": -0.93, "hydrogen_bonds_accepted": 0}, {"atoms": "Ge6–O7", "group": "OH", "length_ang": 1.802, "bond_order": 0.71, "charge": -0.83, "hydrogen_bonds_accepted": 2, "angle_from_the_leaving_atom": 124}, {"atoms": "Ge6–F8", "group": "F", "length_ang": 1.818, "bond_order": 0.54, "charge": -0.62, "hydrogen_bonds_accepted": 0, "angle_from_the_leaving_atom": 92}, {"atoms": "Ge6–F9", "group": "F", "length_ang": 1.773, "bond_order": 0.6, "charge": -0.58, "hydrogen_bonds_accepted": 0, "angle_from_the_leaving_atom": 117}, {"atoms": "Ge6–O14", "group": "O(P)", "length_ang": 1.925, "bond_order": 0.47, "charge": -0.96, "hydrogen_bonds_accepted": 0, "angle_from_the_leaving_atom": 89}]}, {"point": "saddle 2", "what": "Between the two ends of its descents, Ge6–O17 forms.", "unstable_mode_per_cm": "66i", "that_mode_mostly_changes": ["Ge6–O17"], "free_energy_at_25_C_kJ_per_mol": {"ωB97M-V": 3.3, "PBE0-D3(BJ)": 6.8, "r²SCAN-D4": -7.0, "LC-ωPBE-D3(BJ)": 7.3, "ωB97M-V in C-PCM": -5.1}, "energy_without_thermal_terms_by_ωB97M-V_kJ_per_mol": -76.8, "centre": "Ge6", "centre's_charge": 1.81, "centre's_neighbours": [{"atoms": "Ge6–O5", "group": "O(Ge), which leaves", "length_ang": 1.808, "bond_order": 0.68, "charge": -0.93, "hydrogen_bonds_accepted": 0}, {"atoms": "Ge6–O7", "group": "OH", "length_ang": 1.794, "bond_order": 0.71, "charge": -0.84, "hydrogen_bonds_accepted": 1, "angle_from_the_leaving_atom": 109}, {"atoms": "Ge6–F8", "group": "F", "length_ang": 1.806, "bond_order": 0.56, "charge": -0.61, "hydrogen_bonds_accepted": 0, "angle_from_the_leaving_atom": 90}, {"atoms": "Ge6–F9", "group": "F", "length_ang": 1.812, "bond_order": 0.55, "charge": -0.58, "hydrogen_bonds_accepted": 1, "angle_from_the_leaving_atom": 146}, {"atoms": "Ge6–O14", "group": "O(P)", "length_ang": 1.896, "bond_order": 0.5, "charge": -0.95, "hydrogen_bonds_accepted": 0, "angle_from_the_leaving_atom": 88}, {"atoms": "Ge6–O17", "group": "OH₂", "length_ang": 2.841, "bond_order": 0.08, "charge": -0.72, "hydrogen_bonds_accepted": 1, "angle_from_the_leaving_atom": 75}], "other_imaginary_modes_counted_as_real_per_cm": ["58i"]}, {"point": "intermediate 2", "what": "an adduct", "molecules": "Ge₂H₈PO₁₀F₂⁻ + H₃O⁺ + H₂O", "free_energy_at_25_C_kJ_per_mol": {"ωB97M-V": -11.6, "PBE0-D3(BJ)": -6.2, "r²SCAN-D4": -23.3, "LC-ωPBE-D3(BJ)": -7.5, "ωB97M-V in C-PCM": -10.4}, "energy_without_thermal_terms_by_ωB97M-V_kJ_per_mol": -101.9, "centre": "Ge6", "centre's_charge": 1.78, "centre's_neighbours": [{"atoms": "Ge6–O5", "group": "O(Ge), which leaves", "length_ang": 1.845, "bond_order": 0.62, "charge": -0.94, "hydrogen_bonds_accepted": 0}, {"atoms": "Ge6–O7", "group": "OH", "length_ang": 1.848, "bond_order": 0.63, "charge": -0.84, "hydrogen_bonds_accepted": 1, "angle_from_the_leaving_atom": 171}, {"atoms": "Ge6–F8", "group": "F", "length_ang": 1.811, "bond_order": 0.54, "charge": -0.62, "hydrogen_bonds_accepted": 0, "angle_from_the_leaving_atom": 91}, {"atoms": "Ge6–F9", "group": "F", "length_ang": 1.828, "bond_order": 0.51, "charge": -0.59, "hydrogen_bonds_accepted": 1, "angle_from_the_leaving_atom": 93}, {"atoms": "Ge6–O14", "group": "O(P)", "length_ang": 1.915, "bond_order": 0.48, "charge": -0.96, "hydrogen_bonds_accepted": 0, "angle_from_the_leaving_atom": 87}, {"atoms": "Ge6–O17", "group": "OH₂", "length_ang": 2.105, "bond_order": 0.33, "charge": -0.67, "hydrogen_bonds_accepted": 0, "angle_from_the_leaving_atom": 86}]}, {"point": "saddle 3", "what": "Between the two ends of its descents, H24 moves from O15 to O5.", "unstable_mode_per_cm": "350i", "that_mode_mostly_changes": ["O5–H24", "O15–H24"], "free_energy_at_25_C_kJ_per_mol": {"ωB97M-V": 3.3, "PBE0-D3(BJ)": 4.6, "r²SCAN-D4": -14.5, "LC-ωPBE-D3(BJ)": 4.3, "ωB97M-V in C-PCM": 4.5}, "energy_without_thermal_terms_by_ωB97M-V_kJ_per_mol": -79.1, "centre": "Ge6", "centre's_charge": 1.78, "centre's_neighbours": [{"atoms": "Ge6–O5", "group": "O(Ge), which leaves", "length_ang": 1.919, "bond_order": 0.51, "charge": -0.86, "hydrogen_bonds_accepted": 1}, {"atoms": "Ge6–O7", "group": "OH", "length_ang": 1.862, "bond_order": 0.6, "charge": -0.81, "hydrogen_bonds_accepted": 2, "angle_from_the_leaving_atom": 90}, {"atoms": "Ge6–F8", "group": "F", "length_ang": 1.81, "bond_order": 0.54, "charge": -0.61, "hydrogen_bonds_accepted": 0, "angle_from_the_leaving_atom": 90}, {"atoms": "Ge6–F9", "group": "F", "length_ang": 1.833, "bond_order": 0.51, "charge": -0.59, "hydrogen_bonds_accepted": 1, "angle_from_the_leaving_atom": 177}, {"atoms": "Ge6–O14", "group": "O(P)", "length_ang": 1.881, "bond_order": 0.53, "charge": -0.96, "hydrogen_bonds_accepted": 0, "angle_from_the_leaving_atom": 89}, {"atoms": "Ge6–O17", "group": "OH₂", "length_ang": 2.004, "bond_order": 0.41, "charge": -0.66, "hydrogen_bonds_accepted": 0, "angle_from_the_leaving_atom": 90}], "other_changing_bonds": [{"atoms": "O5–H24", "length_ang": 1.283, "bond_order": 0.35}, {"atoms": "O15–H24", "length_ang": 1.148, "bond_order": 0.48}]}, {"point": "intermediate 3", "what": "an adduct", "molecules": "Ge₂H₉PO₁₀F₂ + 2 H₂O", "free_energy_at_25_C_kJ_per_mol": {"ωB97M-V": -7.3, "PBE0-D3(BJ)": -2.2, "r²SCAN-D4": -17.6, "LC-ωPBE-D3(BJ)": -3.3, "ωB97M-V in C-PCM": -10.3}, "energy_without_thermal_terms_by_ωB97M-V_kJ_per_mol": -95.0, "centre": "Ge6", "centre's_charge": 1.78, "centre's_neighbours": [{"atoms": "Ge6–O5", "group": "OH(Ge), which leaves", "length_ang": 2.038, "bond_order": 0.38, "charge": -0.78, "hydrogen_bonds_accepted": 0}, {"atoms": "Ge6–O7", "group": "OH₂", "length_ang": 1.979, "bond_order": 0.45, "charge": -0.68, "hydrogen_bonds_accepted": 0, "angle_from_the_leaving_atom": 86}, {"atoms": "Ge6–F8", "group": "F", "length_ang": 1.806, "bond_order": 0.55, "charge": -0.61, "hydrogen_bonds_accepted": 0, "angle_from_the_leaving_atom": 87}, {"atoms": "Ge6–F9", "group": "F", "length_ang": 1.822, "bond_order": 0.52, "charge": -0.59, "hydrogen_bonds_accepted": 1, "angle_from_the_leaving_atom": 173}, {"atoms": "Ge6–O14", "group": "O(P)", "length_ang": 1.876, "bond_order": 0.54, "charge": -0.95, "hydrogen_bonds_accepted": 0, "angle_from_the_leaving_atom": 87}, {"atoms": "Ge6–O17", "group": "OH", "length_ang": 1.825, "bond_order": 0.66, "charge": -0.85, "hydrogen_bonds_accepted": 1, "angle_from_the_leaving_atom": 90}]}, {"point": "saddle 4", "what": "Between the two ends of its descents, H25 moves from O15 to O10 and H30 moves from O17 to O15.", "unstable_mode_per_cm": "616i", "that_mode_mostly_changes": ["O15–H25", "O10–H25"], "free_energy_at_25_C_kJ_per_mol": {"ωB97M-V": -2.9, "PBE0-D3(BJ)": -1.2, "r²SCAN-D4": -19.6, "LC-ωPBE-D3(BJ)": -2.5, "ωB97M-V in C-PCM": -7.9}, "energy_without_thermal_terms_by_ωB97M-V_kJ_per_mol": -71.5, "centre": "Ge6", "centre's_charge": 1.78, "centre's_neighbours": [{"atoms": "Ge6–O5", "group": "OH(Ge), which leaves", "length_ang": 2.034, "bond_order": 0.38, "charge": -0.78, "hydrogen_bonds_accepted": 0}, {"atoms": "Ge6–O7", "group": "OH", "length_ang": 1.885, "bond_order": 0.56, "charge": -0.81, "hydrogen_bonds_accepted": 2, "angle_from_the_leaving_atom": 88}, {"atoms": "Ge6–F8", "group": "F", "length_ang": 1.809, "bond_order": 0.54, "charge": -0.62, "hydrogen_bonds_accepted": 0, "angle_from_the_leaving_atom": 85}, {"atoms": "Ge6–F9", "group": "F", "length_ang": 1.818, "bond_order": 0.53, "charge": -0.62, "hydrogen_bonds_accepted": 0, "angle_from_the_leaving_atom": 87}, {"atoms": "Ge6–O14", "group": "O(P)", "length_ang": 1.927, "bond_order": 0.47, "charge": -0.96, "hydrogen_bonds_accepted": 0, "angle_from_the_leaving_atom": 83}, {"atoms": "Ge6–O17", "group": "OH", "length_ang": 1.85, "bond_order": 0.62, "charge": -0.84, "hydrogen_bonds_accepted": 1, "angle_from_the_leaving_atom": 175}], "other_changing_bonds": [{"atoms": "O10–H25", "length_ang": 1.168, "bond_order": 0.46}, {"atoms": "O15–H25", "length_ang": 1.261, "bond_order": 0.37}, {"atoms": "O17–H30", "length_ang": 1.617, "bond_order": 0.15}]}, {"point": "intermediate 4", "what": "an adduct", "molecules": "Ge₂H₉PO₁₀F₂ + 2 H₂O", "free_energy_at_25_C_kJ_per_mol": {"ωB97M-V": -6.7, "PBE0-D3(BJ)": -3.2, "r²SCAN-D4": -20.1, "LC-ωPBE-D3(BJ)": -3.6, "ωB97M-V in C-PCM": -15.5}, "energy_without_thermal_terms_by_ωB97M-V_kJ_per_mol": -85.0, "centre": "Ge6", "centre's_charge": 1.77, "centre's_neighbours": [{"atoms": "Ge6–O5", "group": "OH(Ge), which leaves", "length_ang": 2.068, "bond_order": 0.35, "charge": -0.79, "hydrogen_bonds_accepted": 0}, {"atoms": "Ge6–O7", "group": "OH", "length_ang": 1.867, "bond_order": 0.61, "charge": -0.81, "hydrogen_bonds_accepted": 1, "angle_from_the_leaving_atom": 87}, {"atoms": "Ge6–F8", "group": "F", "length_ang": 1.818, "bond_order": 0.54, "charge": -0.62, "hydrogen_bonds_accepted": 0, "angle_from_the_leaving_atom": 89}, {"atoms": "Ge6–F9", "group": "F", "length_ang": 1.832, "bond_order": 0.51, "charge": -0.59, "hydrogen_bonds_accepted": 1, "angle_from_the_leaving_atom": 176}, {"atoms": "Ge6–O14", "group": "O(P)", "length_ang": 1.937, "bond_order": 0.46, "charge": -0.95, "hydrogen_bonds_accepted": 0, "angle_from_the_leaving_atom": 86}, {"atoms": "Ge6–O17", "group": "OH", "length_ang": 1.837, "bond_order": 0.65, "charge": -0.85, "hydrogen_bonds_accepted": 1, "angle_from_the_leaving_atom": 88}]}, {"point": "saddle 5", "what": "Between the two ends of its descents, Ge6–O5 breaks.", "unstable_mode_per_cm": "41i", "that_mode_mostly_changes": ["O5–Ge6"], "free_energy_at_25_C_kJ_per_mol": {"ωB97M-V": 9.1, "PBE0-D3(BJ)": 9.1, "r²SCAN-D4": -5.5, "LC-ωPBE-D3(BJ)": 10.5, "ωB97M-V in C-PCM": 10.4}, "energy_without_thermal_terms_by_ωB97M-V_kJ_per_mol": -76.0, "centre": "Ge6", "centre's_charge": 1.81, "centre's_neighbours": [{"atoms": "Ge6–O5", "group": "OH(Ge), which leaves", "length_ang": 2.869, "bond_order": 0.07, "charge": -0.84, "hydrogen_bonds_accepted": 0}, {"atoms": "Ge6–O7", "group": "OH", "length_ang": 1.806, "bond_order": 0.7, "charge": -0.82, "hydrogen_bonds_accepted": 1, "angle_from_the_leaving_atom": 74}, {"atoms": "Ge6–F8", "group": "F", "length_ang": 1.828, "bond_order": 0.53, "charge": -0.62, "hydrogen_bonds_accepted": 0, "angle_from_the_leaving_atom": 89}, {"atoms": "Ge6–F9", "group": "F", "length_ang": 1.792, "bond_order": 0.56, "charge": -0.57, "hydrogen_bonds_accepted": 1, "angle_from_the_leaving_atom": 177}, {"atoms": "Ge6–O14", "group": "O(P)", "length_ang": 1.891, "bond_order": 0.51, "charge": -0.96, "hydrogen_bonds_accepted": 0, "angle_from_the_leaving_atom": 85}, {"atoms": "Ge6–O17", "group": "OH", "length_ang": 1.805, "bond_order": 0.71, "charge": -0.82, "hydrogen_bonds_accepted": 1, "angle_from_the_leaving_atom": 75}]}, {"point": "the products' complex", "molecules": "GeH₄PO₆F₂⁻ + GeH₄O₄ + H₃O⁺ + H₂O", "free_energy_at_25_C_kJ_per_mol": {"ωB97M-V": 0.0, "PBE0-D3(BJ)": -4.1, "r²SCAN-D4": -13.1, "LC-ωPBE-D3(BJ)": -0.5, "ωB97M-V in C-PCM": 9.7}, "energy_without_thermal_terms_by_ωB97M-V_kJ_per_mol": -90.7, "centre": "Ge6", "centre's_charge": 1.84, "centre's_neighbours": [{"atoms": "Ge6–O5", "group": "OH(Ge), which leaves", "length_ang": 3.841, "bond_order": 0, "charge": -0.88, "hydrogen_bonds_accepted": 0}, {"atoms": "Ge6–O7", "group": "OH", "length_ang": 1.805, "bond_order": 0.69, "charge": -0.81, "hydrogen_bonds_accepted": 2}, {"atoms": "Ge6–F8", "group": "F", "length_ang": 1.823, "bond_order": 0.54, "charge": -0.62, "hydrogen_bonds_accepted": 0}, {"atoms": "Ge6–F9", "group": "F", "length_ang": 1.769, "bond_order": 0.61, "charge": -0.58, "hydrogen_bonds_accepted": 0}, {"atoms": "Ge6–O14", "group": "O(P)", "length_ang": 1.9, "bond_order": 0.5, "charge": -0.96, "hydrogen_bonds_accepted": 0}, {"atoms": "Ge6–O17", "group": "OH", "length_ang": 1.797, "bond_order": 0.71, "charge": -0.81, "hydrogen_bonds_accepted": 2}]}], "barrier": {"at_25_C_kJ_per_mol": {"ωB97M-V": 37.4, "PBE0-D3(BJ)": 30.7, "r²SCAN-D4": 33.3, "LC-ωPBE-D3(BJ)": 35.0, "ωB97M-V in C-PCM": 40.9}, "range_over_the_methods_kJ_per_mol": 10.2, "that_range_as_percent_of_ωB97M-V's_barrier": 27, "by_ωB97M-V_it_runs": "from intermediate 5, a side well that is reached more easily than that top, to saddle 5", "its_parts_by_ωB97M-V_kJ_per_mol": {"energy_in_a_vacuum": -30.8, "the_continuum": 70.1, "zero_point_energy": -3.1, "thermal_enthalpy": -2.4, "minus_T_times_entropy": 3.6}, "the_same_rise_by_the_structures'_B3LYP-D4_kJ_per_mol": 31.6}, "rates": [{"celsius": 25, "barrier_by_ωB97M-V_kJ_per_mol": 37.4, "log10_of_the_rate_per_second_with_1_mol_per_L_of_etchant": {"ωB97M-V": 6.2, "PBE0-D3(BJ)": 7.4, "r²SCAN-D4": 7.0, "LC-ωPBE-D3(BJ)": 6.7, "ωB97M-V in C-PCM": 5.6}}, {"celsius": 80, "barrier_by_ωB97M-V_kJ_per_mol": 38.1, "log10_of_the_rate_per_second_with_1_mol_per_L_of_etchant": {"ωB97M-V": 7.2, "PBE0-D3(BJ)": 8.2, "r²SCAN-D4": 7.8, "LC-ωPBE-D3(BJ)": 7.6, "ωB97M-V in C-PCM": 6.7}}, {"celsius": 160, "barrier_by_ωB97M-V_kJ_per_mol": 45.5, "log10_of_the_rate_per_second_with_1_mol_per_L_of_etchant": {"ωB97M-V": 7.5, "PBE0-D3(BJ)": 7.6, "r²SCAN-D4": 8.6, "LC-ωPBE-D3(BJ)": 7.4, "ωB97M-V in C-PCM": 7.5}}], "other_minima": [{"point": "intermediate 5", "what": "an adduct", "molecules": "Ge₂H₉PO₁₀F₂ + 2 H₂O", "free_energy_at_25_C_kJ_per_mol": {"ωB97M-V": -28.3, "PBE0-D3(BJ)": -21.6, "r²SCAN-D4": -38.8, "LC-ωPBE-D3(BJ)": -24.6, "ωB97M-V in C-PCM": -30.5}, "energy_without_thermal_terms_by_ωB97M-V_kJ_per_mol": -115.4, "centre": "Ge6", "centre's_charge": 1.79, "centre's_neighbours": [{"atoms": "Ge6–O5", "group": "O(Ge), which leaves", "length_ang": 1.827, "bond_order": 0.63, "charge": -0.94, "hydrogen_bonds_accepted": 0}, {"atoms": "Ge6–O7", "group": "OH₂", "length_ang": 1.966, "bond_order": 0.44, "charge": -0.69, "hydrogen_bonds_accepted": 0, "angle_from_the_leaving_atom": 95}, {"atoms": "Ge6–F8", "group": "F", "length_ang": 1.803, "bond_order": 0.55, "charge": -0.61, "hydrogen_bonds_accepted": 0, "angle_from_the_leaving_atom": 96}, {"atoms": "Ge6–F9", "group": "F", "length_ang": 1.799, "bond_order": 0.56, "charge": -0.61, "hydrogen_bonds_accepted": 0, "angle_from_the_leaving_atom": 94}, {"atoms": "Ge6–O14", "group": "O(P)", "length_ang": 1.882, "bond_order": 0.52, "charge": -0.96, "hydrogen_bonds_accepted": 0, "angle_from_the_leaving_atom": 91}, {"atoms": "Ge6–O17", "group": "OH₂", "length_ang": 2.036, "bond_order": 0.39, "charge": -0.67, "hydrogen_bonds_accepted": 0, "angle_from_the_leaving_atom": 179}]}], "ways_into_side_wells": [{"from": "intermediate 2", "to": "intermediate 5", "point": "saddle 6", "what": "Between the two ends of its descents, H21 moves from O15 to O7.", "unstable_mode_per_cm": "419i", "that_mode_mostly_changes": ["O7–H21", "O15–H21"], "free_energy_at_25_C_kJ_per_mol": {"ωB97M-V": -9.0, "PBE0-D3(BJ)": -5.5, "r²SCAN-D4": -24.1, "LC-ωPBE-D3(BJ)": -6.5, "ωB97M-V in C-PCM": -3.2}, "energy_without_thermal_terms_by_ωB97M-V_kJ_per_mol": -93.9, "centre": "Ge6", "centre's_charge": 1.78, "centre's_neighbours": [{"atoms": "Ge6–O5", "group": "O(Ge), which leaves", "length_ang": 1.831, "bond_order": 0.64, "charge": -0.95, "hydrogen_bonds_accepted": 0}, {"atoms": "Ge6–O7", "group": "OH", "length_ang": 1.931, "bond_order": 0.49, "charge": -0.73, "hydrogen_bonds_accepted": 2, "angle_from_the_leaving_atom": 90}, {"atoms": "Ge6–F8", "group": "F", "length_ang": 1.811, "bond_order": 0.54, "charge": -0.62, "hydrogen_bonds_accepted": 0, "angle_from_the_leaving_atom": 95}, {"atoms": "Ge6–F9", "group": "F", "length_ang": 1.829, "bond_order": 0.51, "charge": -0.6, "hydrogen_bonds_accepted": 1, "angle_from_the_leaving_atom": 95}, {"atoms": "Ge6–O14", "group": "O(P)", "length_ang": 1.88, "bond_order": 0.52, "charge": -0.96, "hydrogen_bonds_accepted": 0, "angle_from_the_leaving_atom": 96}, {"atoms": "Ge6–O17", "group": "OH₂", "length_ang": 2.013, "bond_order": 0.4, "charge": -0.67, "hydrogen_bonds_accepted": 0, "angle_from_the_leaving_atom": 179}], "other_changing_bonds": [{"atoms": "O7–H21", "length_ang": 1.244, "bond_order": 0.38}, {"atoms": "O15–H21", "length_ang": 1.175, "bond_order": 0.45}]}], "net_reaction": {"about": "That bond's reaction with the neutral reagent, between separate molecules in the continuum with no explicit water, each at 1 mol/L but for water, which is pure. Against eight measured equilibria, ωB97M-V's net reactions are 28 kJ/mol (109%) too favourable for the four in which HF replaces a borate's OH, and 6 (47%) off on average for the rest.", "smiles": "O=P(O)(O)O + [OH][Ge]([OH])([OH])[O][Ge]([OH])([F])[F] >> O=P(O)(O)[O][Ge]([OH])([F])[F] + [OH][Ge]([OH])([OH])[OH]", "free_energy_at_25_C_kJ_per_mol": {"ωB97M-V": 14.5, "PBE0-D3(BJ)": 14.6, "r²SCAN-D4": 15.4, "LC-ωPBE-D3(BJ)": 13.2, "CCSD(T)": 15.7, "ωB97M-V in C-PCM": 23.6}, "energy_without_thermal_terms_by_ωB97M-V_kJ_per_mol": 15.8}, "starts_in_the_search": 9951, "series": ["Ge–OGe(OH)₃, with OH or F on the centre, in which what changes is the number of F groups on the centre", "M(OH)F₂–OM(OH)₃, in which what changes is the element M", "Ge(OH)F₂–OGe(OH)₃ with each etchant"], "structures_ang": {"the separate cluster": ["O 1.131 0.783 0.868", "Ge -0.602 0.961 0.509", "O -1.094 2.506 -0.176", "O -1.677 0.795 1.894", "O -0.863 -0.346 -0.683", "Ge 0.219 -1.614 -1.197", "O 1.834 -1.576 -0.527", "F -0.522 -3.158 -0.874", "F 0.297 -1.611 -2.938", "H 1.449 1.321 1.614", "H -0.600 2.736 -0.981", "H -1.491 0.001 2.423", "H 1.917 -0.797 0.069"], "the reactants' complex": ["O 1.886 -1.323 -1.028", "Ge 0.467 -0.937 -2.005", "O 0.541 -1.715 -3.583", "O -0.970 -1.329 -1.038", "O 0.420 0.797 -2.437", "Ge 0.051 2.240 -1.538", "O 0.773 2.476 0.026", "F 0.480 3.588 -2.553", "F -1.693 2.411 -1.420", "O 0.994 -1.664 2.773", "P 0.504 -0.332 2.122", "O 0.232 0.585 3.351", "O -0.903 -0.564 1.461", "O 1.493 0.229 1.138", "O -0.515 2.919 2.519", "O -3.116 -0.063 -1.950", "O 1.660 -3.360 0.935", "H 1.885 -0.736 -0.223", "H 0.582 -2.684 -3.526", "H -1.808 -0.908 -1.397", "H 1.101 1.608 0.430", "H 1.256 -2.379 2.087", "H -0.062 1.532 3.094", "H -0.909 -0.872 0.498", "H -0.102 3.667 2.980", "H -0.146 2.939 1.609", "H -2.862 0.864 -1.791", "H -3.913 -0.201 -1.414", "H 0.948 -3.992 0.749", "H 1.724 -2.797 0.131"], "saddle 1": ["O 1.130 -1.918 -1.548", "Ge -0.138 -0.940 -2.270", "O -0.459 -1.383 -3.949", "O -1.649 -1.279 -1.390", "O 0.288 0.790 -2.212", "Ge -0.250 2.184 -1.320", "O 0.726 2.838 -0.022", "F -0.332 3.476 -2.493", "F -1.918 2.007 -0.828", "O 0.073 -1.536 2.485", "P -0.467 -0.232 1.815", "O -0.793 0.676 3.038", "O -1.854 -0.559 1.143", "O 0.482 0.372 0.830", "O -1.061 3.172 2.394", "O 2.834 -0.428 -0.189", "O 0.539 -3.372 0.744", "H 1.846 -1.373 -1.096", "H 0.318 -1.277 -4.524", "H -2.447 -1.043 -1.893", "H 0.911 2.060 0.561", "H 0.257 -2.295 1.817", "H -0.902 1.667 2.813", "H -1.799 -0.827 0.177", "H -0.710 3.783 3.061", "H -0.515 3.319 1.598", "H 2.066 -0.100 0.339", "H 3.372 -0.946 0.428", "H -0.243 -3.928 0.603", "H 0.692 -2.911 -0.115"], "intermediate 1": ["O -0.681 -1.623 -0.935", "Ge 0.840 -1.081 -1.662", "O 2.212 -1.347 -0.543", "O 1.251 -2.115 -3.043", "O 0.773 0.591 -2.236", "Ge 0.565 2.063 -1.253", "O -1.038 2.720 -0.757", "F 0.641 3.123 -2.728", "F 2.037 2.825 -0.621", "O 0.925 0.568 2.798", "P -0.009 1.090 1.760", "O -0.290 2.629 2.042", "O -1.382 0.326 1.858", "O 0.509 0.951 0.318", "O -2.519 0.382 -0.503", "O -0.451 -2.933 1.469", "O 1.734 -1.758 1.991", "H -1.353 -0.900 -0.851", "H 2.888 -1.935 -0.923", "H 0.528 -2.180 -3.689", "H -1.322 3.441 -1.343", "H 0.838 -2.275 1.877", "H -0.771 3.058 1.302", "H -1.926 0.324 1.011", "H -2.228 1.288 -0.754", "H -3.475 0.331 -0.660", "H -0.624 -2.489 0.601", "H -1.171 -2.647 2.053", "H 2.015 -1.578 1.034", "H 1.483 -0.849 2.385"], "saddle 2": ["O 1.038 2.284 -0.008", "Ge 0.555 1.432 -1.498", "O 1.812 0.222 -1.879", "O 0.493 2.729 -2.705", "O -1.023 0.653 -1.424", "Ge -1.470 -0.830 -0.490", "O -2.528 -0.372 0.884", "F -2.762 -1.210 -1.694", "F -1.220 -2.613 -0.297", "O 1.721 -0.722 2.465", "P 1.270 -1.349 1.188", "O 0.832 -2.843 1.461", "O 2.428 -1.428 0.119", "O 0.107 -0.582 0.533", "O 0.751 1.678 2.522", "O -1.724 1.303 2.847", "O 0.188 -1.778 -2.594", "H 1.266 3.217 -0.164", "H 1.360 -0.540 -2.329", "H 0.221 2.413 -3.582", "H -2.051 0.719 2.112", "H -3.466 -0.351 0.637", "H -2.233 2.126 2.776", "H 2.322 -0.763 -0.625", "H 1.173 0.753 2.596", "H -0.277 1.548 2.667", "H 0.863 1.942 1.553", "H 0.156 -3.151 0.818", "H 0.464 -2.695 -2.439", "H -0.267 -1.790 -3.450"], "intermediate 2": ["O 1.023 2.348 0.151", "Ge 0.423 1.709 -1.403", "O 1.513 0.406 -2.020", "O 0.485 3.117 -2.476", "O -1.175 1.014 -1.322", "Ge -1.597 -0.641 -0.626", "O -1.781 -2.384 -0.040", "F -3.074 -0.748 -1.668", "F -2.535 0.066 0.775", "O 1.769 -1.048 2.128", "P 1.138 -1.488 0.846", "O 0.523 -2.931 0.968", "O 2.208 -1.568 -0.320", "O 0.030 -0.524 0.377", "O 1.002 1.372 2.576", "O -1.486 1.138 3.020", "O -0.525 -1.429 -2.258", "H 1.464 3.211 0.059", "H 2.183 0.725 -2.649", "H 0.169 2.923 -3.374", "H -1.680 0.530 3.751", "H -2.318 -2.919 -0.644", "H -1.875 0.719 2.218", "H 2.089 -0.842 -0.992", "H 1.034 1.771 1.648", "H 1.362 0.420 2.475", "H -0.008 1.275 2.800", "H -0.406 -2.942 0.554", "H 0.306 -0.925 -2.428", "H -0.260 -2.357 -2.127"], "saddle 3": ["O -1.969 2.239 0.875", "Ge -2.186 0.501 1.266", "O -2.950 0.291 2.844", "O -3.104 -0.374 0.053", "O -0.521 -0.064 1.562", "Ge 1.083 0.388 0.610", "O 1.500 -1.419 0.436", "F 1.954 0.590 2.184", "F 2.591 0.915 -0.290", "O 0.319 0.046 -3.444", "P -0.351 -0.466 -2.118", "O 0.273 -1.882 -1.796", "O -1.828 -0.536 -2.304", "O 0.073 0.492 -0.974", "O -0.112 -2.325 2.301", "O 2.808 0.649 -2.999", "O 0.637 2.335 0.758", "H -2.490 2.532 0.109", "H -3.916 0.392 2.816", "H -2.662 -0.416 -0.842", "H 2.461 -1.556 0.398", "H 1.308 0.260 -3.340", "H 2.800 0.745 -2.021", "H -0.422 -1.254 2.033", "H 0.631 -2.399 1.640", "H -0.810 -2.944 2.020", "H 3.415 -0.086 -3.179", "H 0.819 -1.873 -0.945", "H -0.357 2.493 0.777", "H 1.004 2.726 1.570"], "intermediate 3": ["O -2.094 0.296 3.565", "Ge -1.652 0.656 1.898", "O -2.856 -0.173 0.890", "O -1.593 2.346 1.449", "O 0.022 0.022 1.586", "Ge 1.273 0.625 0.096", "O 1.539 -1.303 -0.260", "F 2.628 0.458 1.278", "F 2.403 0.946 -1.297", "O -0.853 0.335 -3.454", "P -0.917 -0.306 -2.027", "O -0.320 -1.680 -1.962", "O -2.459 -0.262 -1.732", "O -0.232 0.658 -1.022", "O 0.815 -2.413 2.108", "O 1.610 0.987 -3.936", "O 0.926 2.370 0.504", "H 1.425 -2.582 2.845", "H -3.193 -1.000 1.277", "H -0.684 2.547 1.089", "H 1.422 -1.871 0.544", "H 0.100 0.568 -3.734", "H 1.975 0.981 -3.025", "H 0.215 -0.901 1.937", "H -2.675 -0.273 -0.753", "H 0.175 -3.144 2.113", "H 2.113 0.312 -4.418", "H 0.853 -1.619 -0.948", "H -1.512 0.730 4.212", "H 1.546 2.690 1.178"], "saddle 4": ["O -3.943 -0.104 -1.283", "Ge -2.269 -0.566 -0.992", "O -2.122 -2.117 -0.119", "O -1.428 -0.745 -2.517", "O -1.442 0.763 -0.089", "Ge 0.540 1.168 0.124", "O 0.785 0.530 -1.633", "F 0.095 1.632 1.815", "F 0.170 2.843 -0.480", "O 2.502 -2.304 1.188", "P 1.322 -1.937 0.296", "O 0.310 -3.127 0.376", "O 1.805 -1.769 -1.186", "O 0.612 -0.659 0.730", "O 3.708 -0.300 1.830", "O -3.043 2.465 0.991", "O 2.331 1.479 0.471", "H -4.524 -0.251 -0.517", "H -2.667 -2.165 0.685", "H -0.556 -0.281 -2.422", "H -2.065 1.453 0.340", "H 4.620 -0.300 1.495", "H -2.591 2.977 1.681", "H 1.158 1.213 -2.212", "H 3.135 -1.376 1.508", "H 1.499 -0.871 -1.560", "H -3.346 3.126 0.348", "H -0.629 -2.845 0.158", "H 2.817 1.635 -0.354", "H 3.216 0.432 1.327"], "intermediate 4": ["O -2.101 0.235 3.547", "Ge -1.631 0.626 1.893", "O -2.838 -0.186 0.863", "O -1.583 2.322 1.467", "O 0.037 0.004 1.577", "Ge 1.339 0.621 0.094", "O 1.569 -1.184 -0.323", "F 2.687 0.560 1.312", "F 2.427 1.083 -1.304", "O -0.819 0.228 -3.480", "P -0.925 -0.237 -2.006", "O -0.329 -1.659 -1.833", "O -2.455 -0.251 -1.734", "O -0.213 0.723 -1.060", "O 0.809 -2.407 2.158", "O 1.599 0.913 -3.919", "O 0.918 2.355 0.532", "H 1.325 -2.528 2.972", "H -3.172 -1.021 1.236", "H -0.672 2.518 1.101", "H 1.533 -1.754 0.471", "H 0.150 0.487 -3.744", "H 1.969 0.979 -3.010", "H 0.231 -0.931 1.909", "H -2.680 -0.266 -0.749", "H 0.153 -3.123 2.153", "H 2.123 0.226 -4.362", "H 0.519 -1.606 -1.190", "H -1.493 0.607 4.208", "H 1.525 2.667 1.222"], "saddle 5": ["O -1.929 1.441 1.111", "Ge -2.061 -0.192 1.834", "O -3.197 -0.227 3.189", "O -2.788 -1.330 0.702", "O -0.378 -0.547 2.294", "Ge 1.731 0.531 0.676", "O 2.023 -1.250 0.753", "F 2.720 0.776 2.193", "F 3.018 1.153 -0.404", "O 0.634 -0.840 -3.039", "P -0.028 -0.891 -1.622", "O 0.355 -2.256 -0.933", "O -1.523 -0.813 -1.779", "O 0.548 0.256 -0.774", "O -2.642 1.388 -1.333", "O 3.111 -0.105 -2.916", "O 0.692 1.944 1.100", "H -2.382 1.508 -0.336", "H -2.881 0.269 3.962", "H -2.391 -1.259 -0.197", "H 2.422 -1.525 1.594", "H 1.626 -0.595 -3.026", "H 3.176 0.348 -2.050", "H -0.224 -1.487 2.485", "H -2.181 0.491 -1.615", "H -2.241 2.114 -1.844", "H 3.730 -0.850 -2.859", "H 1.035 -2.109 -0.205", "H -0.967 1.721 1.103", "H 0.993 2.337 1.936"], "the products' complex": ["O -1.575 0.798 1.179", "Ge -1.689 -0.861 1.847", "O -2.942 -0.922 3.095", "O -2.327 -1.944 0.606", "O -0.162 -1.365 2.581", "Ge 2.174 0.574 0.227", "O 2.120 -1.064 0.983", "F 3.291 1.206 1.522", "F 3.399 0.934 -0.998", "O 0.962 -1.574 -3.192", "P 0.433 -1.342 -1.718", "O 0.967 -2.550 -0.857", "O -1.061 -1.324 -1.800", "O 1.035 -0.049 -1.161", "O -2.162 0.980 -1.333", "O -0.370 2.747 -1.720", "O 0.920 1.812 0.580", "H -2.076 0.930 -0.318", "H -2.690 -0.442 3.901", "H -1.899 -1.794 -0.270", "H 2.829 -1.198 1.635", "H 1.930 -1.631 -3.285", "H 0.155 2.561 -0.908", "H 0.615 -1.276 1.983", "H -1.771 0.093 -1.638", "H -1.481 1.717 -1.589", "H -0.694 3.656 -1.622", "H 1.491 -2.237 -0.068", "H -0.647 1.131 1.076", "H 1.226 2.434 1.262"], "intermediate 5": ["O -0.655 2.111 0.506", "Ge 1.124 1.838 0.504", "O 1.584 0.923 1.968", "O 1.952 3.398 0.645", "O 1.629 0.990 -0.935", "Ge 1.353 -0.772 -1.331", "O -0.138 -0.424 -2.564", "F 2.661 -1.412 -0.267", "F 2.409 -0.741 -2.787", "O -1.698 -1.841 1.548", "P -0.204 -1.976 1.100", "O 0.702 -1.558 2.324", "O 0.084 -3.367 0.644", "O 0.026 -0.906 -0.002", "O -2.003 0.997 -1.610", "O -2.315 0.591 2.147", "O 1.019 -2.737 -1.746", "H -0.880 3.043 0.672", "H 1.508 1.453 2.780", "H 1.769 3.993 -0.102", "H 0.149 -0.019 -3.400", "H -0.919 0.149 -2.180", "H -3.220 0.823 1.888", "H 0.356 -2.875 -2.446", "H -1.584 1.432 -0.829", "H -2.708 0.439 -1.245", "H -1.731 1.146 1.579", "H 1.053 -0.621 2.254", "H 0.662 -3.186 -0.918", "H -1.982 -0.891 1.804"], "saddle 6": ["O -0.012 3.510 -1.935", "Ge -1.427 2.601 -1.372", "O -2.757 3.159 -2.404", "O -1.811 2.985 0.342", "O -1.194 0.871 -1.466", "Ge 0.322 -0.120 -1.201", "O -0.739 -1.556 -0.463", "F 0.274 -0.929 -2.820", "F 1.457 1.160 -1.846", "O 0.903 -0.084 2.977", "P 0.016 0.496 1.931", "O -1.370 -0.266 1.795", "O -0.378 1.968 2.316", "O 0.673 0.517 0.533", "O 0.217 -3.450 0.691", "O 2.219 -2.041 1.635", "O 1.972 -1.229 -0.880", "H 0.747 2.892 -1.988", "H -3.629 2.891 -2.070", "H -2.095 3.906 0.474", "H -0.239 -2.559 0.076", "H 1.027 -3.062 1.144", "H 1.846 -1.351 2.246", "H -0.930 2.420 1.606", "H -1.447 -1.830 -1.070", "H 0.535 -4.137 0.081", "H 3.051 -2.358 2.019", "H -1.384 -0.869 1.007", "H 2.141 -1.506 0.072", "H 2.014 -2.030 -1.429"]}, "run_times": ["search by a learned potential (OrbMol-v2) plus a model of solvation (30 atoms): 1,205 s on 32 vCPUs (AMD EPYC).", "convergence of saddles, with the descents to their ends, by B3LYP-D4 in C-PCM water, in PySCF, 7 runs (30 atoms): 824 to 3,941 s each on 16 vCPUs (AMD EPYC, Intel Xeon).", "relaxation of the lowest candidates by B3LYP-D4 in C-PCM water, in PySCF, 10 runs (30 atoms): 74 to 1,116 s each on 16 vCPUs (AMD EPYC, Intel Xeon).", "vibrations by B3LYP-D4 in C-PCM water, in PySCF, 14 runs (30 atoms): 1,001 to 1,907 s each on 32 vCPUs (AMD EPYC, Intel Xeon).", "def2-TZVPD single points in PySCF, in four functionals in SMD water, and in ωB97M-V also in C-PCM and a vacuum, 18 runs (30 atoms): 1,143 to 2,150 s each on 8 vCPUs (AMD EPYC, Intel Xeon).", "search by a learned potential (OrbMol-v2) plus a model of solvation, 4 runs (12 to 17 atoms): 90 to 428 s each on 16 vCPUs (AMD EPYC, Intel Xeon).", "relaxation of the lowest candidates by B3LYP-D4 in C-PCM water, in PySCF, 2 runs (12 to 13 atoms): 209 to 231 s each on 8 vCPUs (AMD EPYC).", "vibrations by B3LYP-D4 in C-PCM water, in PySCF, 4 runs (12 to 17 atoms): 158 to 226 s each on 16 vCPUs (AMD EPYC).", "relaxation of the lowest candidates by B3LYP-D4 in C-PCM water, in PySCF, 4 runs (8 to 17 atoms): 66 to 276 s each on 4 vCPUs (AMD EPYC, Intel Xeon).", "def2-TZVPD single points in PySCF, in four functionals in SMD water, and in ωB97M-V also in C-PCM and a vacuum, 6 runs (8 to 17 atoms): 103 to 305 s each on 4 vCPUs (AMD EPYC, Intel Xeon).", "search by a learned potential (OrbMol-v2) plus a model of solvation, 2 runs (8 to 9 atoms): 161 to 198 s each on 4 vCPUs (AMD EPYC, Intel Xeon).", "vibrations by B3LYP-D4 in C-PCM water, in PySCF, 2 runs (8 to 9 atoms): 79 to 126 s each on 4 vCPUs (AMD EPYC)."]}